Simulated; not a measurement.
{"formula": "Dy2OS2", "space_group": "P2_1/c", "property": "point defect", "of": {"defect": "interstitial H"}, "method": {"name": "DD-RSH-CAM supercell at one k-point, with the atoms held where r²SCAN left them after a search in PBEsol, and corrected for its size", "program": "VASP 6.6.1, with our DFT code for the band gap and the permittivities, and pydefect 0.10.1 for the correction", "known_error": "Hydrogen's levels were 0.13 eV from measured ones on average in eight semiconductors, though in wide gaps it came out deep where a shallow state is also seen."}, "notes": ["Charges from +1 to −1 were calculated, in a supercell of 60 atoms whose images lie 9.7 Å apart. There, at one mean-value k-point, away from Γ, VASP relaxed eleven defect structures with PBEsol, and then, with r²SCAN, the best at each charge that the defect held. A relaxation stops, often at its first step in the second functional, once it is predicted to gain under 4 meV more in the first or 8 meV in the second, and that gain is counted. One that runs out of steps may have up to 50 meV left. The size correction (after Kumagai and Oba) uses a static permittivity of 15.8 to 16.8 by axis.", "Only its likeliest places were calculated, so a lower one may have been missed. Only the nearest neighbours are listed, so longer bonds may be left out.", "In our tests on nine oxides of Zn, Cd or main-group metals, DD-RSH-CAM's gap was always wider than the measured one, by 0.7 eV on average. So this gap may be too wide, and levels may lie nearer one edge or both than is given.", "The remaining notes are on the crystal's structure and ground state.", "Dy is calculated as trivalent, with its 4f electrons held in the core, so their moment and levels are left out. Its PAW file is pslibrary's, regenerated with an added f projector that was set by agreement with VASP.", "The gap in r²SCAN is usually too narrow, but the 4f levels that are left out, above all Pr's and Tb's, can really lie inside a wide gap, and make the real one narrower still."], "values": {"host_band_gap_eV": 3.96, "stable_charges": [1, -1], "transition_levels": [{"charges": "+1/-1", "above_valence_band_eV": 2.23, "below_conduction_band_eV": 1.73}]}, "structure": {"cell": {"a": 8.256, "b": 6.879, "c": 6.849, "beta": 99.44}, "sites": [["Dy", "4e", 0.0763, 0.1434, 0.3218], ["Dy", "4e", 0.3613, 0.5539, 0.2497], ["O", "4e", 0.1166, 0.0871, 0.6498], ["S", "4e", 0.1801, 0.6344, 0.5754], ["S", "4e", 0.4236, 0.2229, 0.4697]], "relaxed_in": "r²SCAN", "starting_structure": "a measured one from the Crystallography Open Database"}, "ground_state": {"method": "r²SCAN", "program": "our DFT code", "energy_above_hull_meV_per_atom": 9, "magnetic_order_without_4f_moments": "none"}, "notes_on_the_results": {"notes": ["VASP then ran DD-RSH-CAM on three of the defect's structures and on the perfect cell, with the atoms held. Those are the states that were stable in r²SCAN or might become so, and the hybrid hasn't tested any other charge. The valence-band top is the perfect cell's highest level, moved by r²SCAN's step from its k-point to the true top, and the gap of 4.0 eV is DD-RSH-CAM's by our DFT code. The 4f electrons of Dy are held in the core, so any band edge, level or trapping that they would bring is left out. DD-RSH-CAM's share of exact exchange falls from 100% at short range to 17% at long range, which is the inverse of the crystal's electronic permittivity, and is half way between at 0.4 Å.", "As the Fermi level rises through the gap, the defect's charge goes from +1 to −1. (+1/−1) lies 2.23 eV above the valence-band top and 1.73 eV below the conduction-band bottom. It takes more than one electron at once (negative U), and there the charge 0 lies 0.88 eV higher.", "Counting from the valence-band top, the study from r²SCAN's energies, in HSE06's gap of 3.5 eV, has (+1/−1) at 1.92 eV. That puts (+1/−1) 1.63 eV below HSE06's conduction-band bottom.", "At a charge of +1, it has 1 S at 1.35 Å. At a charge of −1, it has 3 Dy at 2.11 to 2.44 Å and 1 S at 2.57 Å."]}, "run_times": {"this_property": ["Our DFT code, r²SCAN DFPT permittivity and Born charges with their ground state (20 atoms, 30 k-points, 288-point k-mesh for the field's response in a reduced basis): 7.2 min on 16 vCPUs (AMD EPYC).", "Our DFT code, RPA@r²SCAN dielectric matrix at one q-point with its ground state (20 atoms, 2 k-points, 1,601 empty bands, 150 eV screening cutoff): 56 s on 16 vCPUs (AMD EPYC).", "Our DFT code, DD-RSH-CAM single point (20 atoms, 30 k-points): 2.6 min on 16 vCPUs (AMD EPYC).", "Our DFT code, DD-RSH-CAM's screened stand-in single point with band energies (20 atoms, 30 k-points, bands at 1 k-point): 3.1 min on 16 vCPUs (AMD EPYC).", "Our DFT code, r²SCAN single point (20 atoms, 30 k-points): 12 s on 4 vCPUs (AMD EPYC).", "Our DFT code, HSE06 single point with band energies (20 atoms, 30 k-points, bands at 1 k-point): 2.5 min on 16 vCPUs (AMD EPYC).", "Our DFT code, r²SCAN single point with band energies (20 atoms, 54 k-points, bands at 4 k-points): 19 s on 4 vCPUs (AMD EPYC).", "Our DFT code, r²SCAN DFPT Γ-point phonons, permittivity and Born charges with their ground state (20 atoms, 30 k-points, 288-point k-mesh for the field's response in a reduced basis): 11 min on 16 vCPUs (AMD EPYC).", "pydefect, finite-size charge corrections, 13 runs: 2 to 3 s each on 4 vCPUs, summing to 29 s.", "Its runs, timed or not, include those on the perfect crystal, and the semilocal search for the defect's structures."]}}